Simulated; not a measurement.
{"material": "amorphous SiO₂/largely crystalline HfO₂ with an oxide layer of 50% Lu and 50% Nd", "family": "dipole layers between amorphous silica and largely crystalline hafnia", "design": {"dopant": "Lu", "codopant": "Nd", "share": 50}, "added_cations_1e14_per_cm2": {"Lu": 3.63, "Nd": 3.63}, "method": "Learned potentials made this structure. NEP89 quenched the two films, and PET-MAD relaxed them, and then, with every mass set to 25 u, melted the middle of the stack at 5000 K, held it at 3200 K for 4.5 ps, cooled it to 1400 K in 9 ps and then to 100 K, and relaxed it. r²SCAN in our DFT code at 500 eV (PAW, Γ point, dipole correction) then relaxed it for up to 12 steps, towards 0.12 eV/Å. Atoms tagged 0 stayed where the potentials put them, and those tagged 2 moved as one body. The undoped stacks' and crystalline oxides' values were calculated beforehand in our DFT code, with the same PAW files. A threshold shift is the vacuum step of a blank, which is the same stack with a layer of HfO₂, less this stack's. The learned potential is poor for open 4f shells, so it melted La in place of Nd, and only the DFT relaxation tells the two apart. There Nd is trivalent, with its 4f electrons held in the core, so their levels are left out of the gap.", "check_against_measurements": "This method missed its check: for six elements, differences between mean shifts were 0.32 V off, where 0.25 was allowed and predicting no change gives 0.44. That supports a large change's direction, and not its size. The other quantities are unchecked. No measured shift was compared for Lu. No measured shift was compared for Nd.", "limits": "There is no silicon channel, gate metal or fixed charge, and the layer was put at the interface by hand. The potentials have no explicit long-range electrostatics. PET-MAD's energies favour large dipoles more than r²SCAN's do, so it probably exaggerates differences between layers. The slab's free faces can set its gap. The melt's height is fixed by an assumed volume for each oxide, which the added thickness mostly repeats.", "note": "This is one small glass. Its step scatters from glass to glass by 0.6 to 1.2 V, depending on the layer, so only the mean of many is a prediction. A state's shares are as our DFT code divides it among the atoms, and another division would give other shares.", "caution": "Some of these results are doubtful; see the notes after them.", "zero_of_the_shifts": "The blank only adds HfO₂ to HfO₂, which should shift nothing, yet its vacuum step lies 0.26 ± 0.05 V from that of the stack with no layer, for an unknown cause. So the zero of these shifts is unsure by about that much, and those from the blank were mostly more negative than the measured ones.", "threshold_shift_of_all_cells_V": {"mean": -0.295, "standard_error": 0.064, "cells": 128, "mean_from_the_stack_with_no_layer": -0.03}, "r2SCAN": {"vacuum_step_hafnia_less_silica_eV": -1.644, "slab_gap_eV": 4.199, "highest_filled_state_shares": {"O": 0.91, "Si": 0.01, "Hf": 0.01, "Lu": 0.06, "Nd": 0.01}, "lowest_empty_state_shares": {"O": 0.4, "Si": 0.0, "Hf": 0.6, "Lu": 0.0, "Nd": 0.0}, "threshold_shift_V": 0.022, "largest_force_left_eV_per_angstrom": 0.116, "dopants": {"Lu": {"effective_coordination_number": 4.63, "oxygen_bond_angstrom": 2.171, "share_of_its_oxygens_on_Si": 0.35, "share_of_its_oxygens_on_Hf": 0.53}, "Nd": {"effective_coordination_number": 5.56, "oxygen_bond_angstrom": 2.438, "share_of_its_oxygens_on_Si": 0.23, "share_of_its_oxygens_on_Hf": 0.68}}, "Si_O_Si_bridges": 44, "oxygens_on_one_Si": 8, "O_O_bonds": 0}, "structure_from_the_learned_potentials": {"cell_angstrom": [10.5, 10.5, 29.0], "elements": "O Si O Si O O O Si Si Si Si O O O O O O O Si O O O O O O O O Si Si O O O Si Si Si Si O O O O O Si O Si Si O O Si O O O Si Si Si O O Si O O O O O O O O O O Si Si O O Si O O O O Hf O Hf O Hf O O O O O O O Hf O O O O Hf O Hf Hf Hf Hf Hf O O O O O O O O Hf Hf O O O O O O O O Hf Hf O O Hf O Hf O O Hf O Hf O Hf O O Hf O Hf O Hf Hf O Hf O O O O Lu Lu O O O O O O Nd O O Lu O Nd Nd Lu O Nd", "tags": "11100011011101111000110011011101001011001111000111100000000100000100000112211211111112122112122122112222121111211122211212222222211211212212112211111111111111111111", "positions_angstrom": [[9.751, 3.586, 10.128], [3.037, 1.925, 12.409], [6.221, 2.869, 9.373], [8.991, 2.382, 6.344], [5.299, 9.043, 7.243], [9.316, 6.219, 5.258], [2.019, 0.592, 12.721], [9.21, 2.412, 11.064], [4.609, 7.704, 7.826], [1.493, 6.608, 12.259], [7.014, 3.818, 12.84], [1.573, 10.47, 10.253], [9.418, 9.768, 7.606], [0.107, 1.833, 11.591], [7.147, 5.309, 9.772], [2.639, 7.092, 11.226], [4.429, 4.916, 9.619], [3.86, 3.095, 8.131], [1.38, 1.75, 6.703], [6.755, 5.609, 5.251], [2.408, 3.268, 12.974], [4.462, 7.811, 9.425], [10.026, 8.776, 5.257], [5.055, 3.831, 5.992], [5.914, 3.94, 11.669], [8.31, 1.408, 10.163], [8.08, 2.36, 7.698], [4.2, 7.604, 11.027], [0.352, 4.766, 10.206], [0.246, 7.634, 12.388], [10.437, 7.407, 7.456], [8.3, 2.916, 12.307], [5.292, 5.45, 5.924], [2.692, 6.386, 6.275], [2.662, 0.923, 9.464], [8.342, 5.941, 8.884], [5.283, 6.547, 11.56], [9.867, 5.878, 9.535], [0.071, 2.704, 6.616], [8.96, 0.892, 5.64], [1.778, 4.345, 9.547], [0.817, 0.393, 11.636], [0.772, 5.246, 11.704], [9.646, 8.535, 11.579], [9.948, 10.167, 6.107], [8.339, 5.241, 7.443], [8.464, 3.611, 5.425], [7.288, 1.723, 8.934], [8.17, 8.188, 12.053], [10.093, 9.999, 12.161], [4.254, 1.443, 13.381], [4.161, 2.634, 6.609], [5.199, 0.071, 7.758], [8.218, 5.172, 5.824], [0.951, 0.298, 6.105], [2.693, 2.35, 5.938], [10.4, 7.28, 5.825], [2.547, 5.174, 7.368], [3.906, 0.121, 8.736], [10.06, 8.65, 9.99], [8.208, 7.57, 8.725], [5.4, 6.366, 7.291], [3.919, 6.022, 5.241], [6.625, 0.3, 8.466], [1.715, 1.569, 8.266], [3.205, 1.858, 10.738], [4.995, 1.237, 6.632], [9.597, 8.398, 8.455], [3.162, 4.442, 8.696], [3.12, 7.67, 7.169], [1.366, 6.71, 5.423], [5.887, 4.312, 10.087], [3.05, 2.586, 19.821], [1.958, 9.643, 23.755], [1.959, 6.145, 23.759], [8.643, 9.901, 18.93], [1.848, 2.602, 18.094], [1.956, 2.643, 23.755], [0.23, 0.83, 15.84], [1.312, 9.716, 15.245], [4.264, 0.832, 19.492], [2.941, 6.339, 19.623], [3.138, 9.657, 19.292], [0.065, 6.127, 19.959], [0.436, 2.641, 20.06], [4.363, 4.396, 21.746], [0.279, 7.621, 17.756], [9.612, 4.401, 21.744], [3.108, 7.894, 23.331], [3.931, 4.636, 15.274], [0.362, 9.631, 20.143], [9.616, 7.893, 21.746], [9.602, 2.286, 14.969], [3.105, 0.894, 23.328], [6.883, 0.896, 21.942], [1.532, 6.014, 18.235], [0.522, 9.643, 22.226], [5.773, 6.145, 22.23], [4.198, 8.077, 19.647], [9.64, 4.189, 19.623], [9.609, 0.9, 21.743], [1.638, 4.396, 21.941], [9.649, 9.647, 23.694], [9.647, 2.648, 23.695], [5.543, 6.092, 20.086], [9.65, 6.145, 23.701], [5.56, 9.554, 20.095], [6.56, 5.925, 16.311], [9.716, 8.09, 19.416], [4.086, 4.355, 19.647], [6.887, 4.397, 21.94], [8.062, 4.625, 18.409], [8.467, 2.387, 19.567], [5.43, 4.274, 18.11], [4.359, 0.895, 21.745], [7.21, 6.145, 23.758], [4.4, 9.646, 23.703], [0.32, 4.308, 18.03], [9.834, 0.817, 19.612], [8.354, 0.896, 23.327], [5.116, 7.554, 17.814], [4.4, 6.143, 23.699], [8.359, 7.894, 23.33], [1.642, 7.895, 21.939], [3.105, 4.393, 23.329], [7.206, 2.647, 23.756], [6.89, 7.894, 21.941], [5.769, 2.646, 22.229], [7.208, 9.644, 23.756], [6.615, 6.088, 18.336], [6.543, 2.994, 14.138], [5.77, 9.644, 22.23], [5.938, 0.942, 18.276], [7.961, 7.476, 18.659], [0.52, 2.646, 22.226], [2.581, 6.824, 16.592], [8.357, 4.396, 23.329], [1.634, 0.894, 21.939], [6.818, 2.753, 18.503], [0.522, 6.146, 22.23], [5.845, 0.166, 15.359], [4.565, 6.387, 15.96], [4.365, 7.901, 21.748], [4.396, 2.645, 23.698], [7.231, 2.509, 16.554], [1.708, 2.518, 15.964], [1.85, 4.343, 14.663], [7.699, 1.249, 14.827], [5.073, 7.618, 14.543], [0.329, 1.138, 17.848], [2.821, 4.402, 17.981], [7.519, 5.261, 13.407], [0.063, 5.548, 15.416], [3.461, 1.451, 17.638], [3.861, 9.699, 13.988], [4.411, 8.927, 11.968], [8.892, 10.377, 15.969], [0.916, 7.583, 15.479], [5.547, 2.731, 20.137], [8.598, 4.453, 15.667], [6.944, 9.576, 17.379], [6.594, 7.136, 12.944], [2.032, 6.495, 13.789], [4.664, 2.385, 15.706]]}, "structure_after_r2SCAN": {"cell_angstrom": [10.5, 10.5, 29.0], "elements": "O Si O Si O O O Si Si Si Si O O O O O O O Si O O O O O O O O Si Si O O O Si Si Si Si O O O O O Si O Si Si O O Si O O O Si Si Si O O Si O O O O O O O O O O Si Si O O Si O O O O Hf O Hf O Hf O O O O O O O Hf O O O O Hf O Hf Hf Hf Hf Hf O O O O O O O O Hf Hf O O O O O O O O Hf Hf O O Hf O Hf O O Hf O Hf O Hf O O Hf O Hf O Hf Hf O Hf O O O O Lu Lu O O O O O O Nd O O Lu O Nd Nd Lu O Nd", "tags": "11100011011101111000110011011101001011001111000111100000000100000100000112211211111112122112122122112222121111211122211212222222211211212212112211111111111111111111", "positions_angstrom": [[9.857, 3.457, 9.797], [3.176, 1.872, 12.345], [6.251, 2.842, 9.375], [8.991, 2.382, 6.344], [5.299, 9.043, 7.243], [9.316, 6.219, 5.258], [2.056, 0.648, 12.76], [9.354, 2.33, 10.8], [4.609, 7.704, 7.826], [1.588, 6.403, 12.099], [7.191, 3.682, 12.639], [1.671, 10.377, 10.25], [9.418, 9.768, 7.606], [0.216, 1.765, 11.384], [7.163, 5.295, 9.782], [2.66, 6.819, 10.97], [4.453, 4.899, 9.6], [3.86, 3.095, 8.131], [1.38, 1.75, 6.703], [6.755, 5.609, 5.251], [2.612, 3.287, 12.756], [4.509, 7.814, 9.405], [10.026, 8.776, 5.257], [5.055, 3.831, 5.992], [5.946, 3.895, 11.644], [8.377, 1.283, 10.061], [8.08, 2.36, 7.698], [4.161, 7.524, 10.966], [0.344, 4.699, 10.105], [0.452, 7.559, 12.334], [10.437, 7.407, 7.456], [8.5, 2.954, 12.001], [5.292, 5.45, 5.924], [2.692, 6.386, 6.275], [2.676, 0.896, 9.441], [8.342, 5.941, 8.884], [5.316, 6.554, 11.51], [9.844, 5.854, 9.552], [0.071, 2.704, 6.616], [8.96, 0.892, 5.64], [1.798, 4.317, 9.528], [0.937, 0.357, 11.611], [0.687, 5.115, 11.639], [9.839, 8.48, 11.564], [9.948, 10.167, 6.107], [8.339, 5.241, 7.443], [8.464, 3.611, 5.425], [7.3, 1.695, 8.911], [8.359, 8.139, 12.02], [10.247, 9.941, 12.203], [4.406, 1.349, 13.279], [4.161, 2.634, 6.609], [5.199, 0.071, 7.758], [8.218, 5.172, 5.824], [0.951, 0.298, 6.105], [2.693, 2.35, 5.938], [10.4, 7.28, 5.825], [2.547, 5.174, 7.368], [3.906, 0.121, 8.736], [10.148, 8.628, 9.963], [8.208, 7.57, 8.725], [5.4, 6.366, 7.291], [3.919, 6.022, 5.241], [6.625, 0.3, 8.466], [1.715, 1.569, 8.266], [3.284, 1.791, 10.689], [4.995, 1.237, 6.632], [9.597, 8.398, 8.455], [3.162, 4.442, 8.696], [3.12, 7.67, 7.169], [1.366, 6.71, 5.423], [5.898, 4.288, 10.062], [3.639, 2.13, 19.378], [2.559, 9.166, 23.274], [2.56, 5.668, 23.279], [9.189, 9.463, 18.463], [2.391, 2.143, 17.69], [2.557, 2.165, 23.275], [0.745, 0.553, 15.328], [1.898, 9.386, 14.937], [4.852, 0.379, 19.022], [3.508, 5.881, 19.183], [3.7, 9.221, 18.843], [0.617, 5.658, 19.514], [1.033, 2.164, 19.584], [4.964, 3.918, 21.265], [0.826, 7.231, 17.41], [10.214, 3.923, 21.264], [3.71, 7.416, 22.85], [4.444, 4.352, 14.885], [0.917, 9.17, 19.67], [10.217, 7.415, 21.266], [10.039, 1.976, 14.535], [3.706, 0.416, 22.848], [7.485, 0.418, 21.462], [2.048, 5.565, 17.846], [1.124, 9.166, 21.745], [6.375, 5.667, 21.75], [4.742, 7.639, 19.2], [10.206, 3.712, 19.153], [10.21, 0.422, 21.262], [2.239, 3.918, 21.46], [10.25, 9.17, 23.213], [10.248, 2.17, 23.215], [6.131, 5.61, 19.611], [10.252, 5.667, 23.221], [6.139, 9.076, 19.619], [7.042, 5.57, 15.859], [10.21, 7.655, 18.998], [4.664, 3.902, 19.176], [7.489, 3.919, 21.459], [8.616, 4.205, 17.972], [9.059, 1.934, 19.108], [5.979, 3.797, 17.613], [4.96, 0.417, 21.265], [7.811, 5.667, 23.278], [5.001, 9.168, 23.223], [0.897, 3.84, 17.595], [10.406, 0.347, 19.122], [8.956, 0.418, 22.847], [5.64, 7.149, 17.394], [5.001, 5.665, 23.218], [8.96, 7.417, 22.849], [2.244, 7.417, 21.459], [3.706, 3.915, 22.849], [7.808, 2.169, 23.276], [7.491, 7.416, 21.461], [6.371, 2.169, 21.749], [7.81, 9.166, 23.276], [7.176, 5.658, 17.855], [6.921, 2.707, 13.881], [6.372, 9.166, 21.75], [6.546, 0.489, 17.857], [8.488, 7.072, 18.14], [1.121, 2.168, 21.746], [3.01, 6.38, 16.189], [8.958, 3.918, 22.848], [2.235, 0.417, 21.458], [7.405, 2.31, 18.062], [1.123, 5.668, 21.749], [6.317, -0.144, 14.982], [5.017, 6.092, 15.609], [4.966, 7.423, 21.268], [4.998, 2.167, 23.217], [7.787, 2.118, 16.137], [2.218, 2.143, 15.578], [2.28, 4.169, 14.558], [8.147, 0.865, 14.386], [5.416, 7.503, 14.341], [0.847, 0.72, 17.351], [3.368, 3.951, 17.537], [7.752, 5.087, 13.227], [0.388, 5.273, 15.193], [4.024, 1.004, 17.192], [4.131, 9.589, 13.924], [4.137, 8.862, 11.867], [9.39, 9.992, 15.503], [1.27, 7.301, 15.214], [6.128, 2.284, 19.674], [8.975, 4.078, 15.177], [7.492, 9.167, 16.917], [6.827, 6.941, 12.767], [2.286, 6.245, 13.546], [5.176, 2.175, 15.417]]}, "notes_on_the_results": {"known_limit": "Where our DFT code holds a lanthanide's 4f shell in the core, it uses pslibrary's PAW files with an added f projector. That projector was set by agreement with VASP, so a repeat in VASP isn't wholly independent. "}, "run_times": ["melt and quench of 2 cells with the learned potential PET-MAD, 64 runs (164 atoms): 2,451 to 6,297 s each on 4 vCPUs (AMD EPYC, Intel Xeon).", "r²SCAN relaxation in our DFT code, 128 runs (164 atoms): 128 to 1,250 s each on 16 vCPUs (AMD EPYC, Intel Xeon).", "HSE06 single point in our DFT code, 4 runs (164 atoms): 422 to 1,020 s each on 16 vCPUs (AMD EPYC, Intel Xeon)."]}